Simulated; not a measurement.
{"formula": "Pd2ZrSn", "space_group": "Fm-3m", "property": "relaxed structure and ground state", "method": {"name": "r²SCAN", "program": "VASP 6.6.1", "in_general": "The crystal is relaxed with density functional theory in VASP, a plane-wave PAW code, using r²SCAN, a meta-GGA functional, with spin. DFT starts from a learned potential's guess (PET-MAD or PET-OMat) where that lies near the starting structure, and from the starting structure too where the guess goes far. A few collinear magnetic orders are tried wherever a moment survives, and the relaxation keeps the starting symmetry unless such an order lowers it. All this is at 0 K, for perfectly ordered crystals, without zero-point energy, spin–orbit coupling, a Hubbard U or long-range dispersion forces. VASP gives the energies, forces and stresses, and our own optimiser moves the atoms and the cell, with the stress corrected for the finite cutoff.", "caveats": ["Grey tin, the reference for Sn, really lies about 0.02 eV per atom below white tin, the metal (Mehl et al., arXiv:2010.07168), and r²SCAN makes that 0.13. So a metal's formation energy can be about 0.1 eV too high for each Sn atom, as our fit to measured intermetallics also finds, with a wide scatter. That changes its energy above competing phases only as far as elemental Sn is one of those competing phases."]}, "notes": ["Grey tin, the reference for Sn, really lies about 0.02 eV per atom below white tin, the metal (Mehl et al., arXiv:2010.07168), and r²SCAN makes that 0.13. So a metal's formation energy can be about 0.1 eV too high for each Sn atom, as our fit to measured intermetallics also finds, with a wide scatter. That changes its energy above competing phases only as far as elemental Sn is one of those competing phases."], "values": {"volume_Å3_per_atom": 17.93, "density_g_per_cm3": 9.79, "formation_energy_eV_per_atom": -0.75, "cohesive_energy_eV_per_atom": 5.02, "band_gap_eV": 0.0, "magnetic_order": "none"}, "structure": {"cell": {"a": 6.595}, "sites": [["Pd", "8c", 0.25, 0.25, 0.25], ["Zr", "4a", 0, 0, 0], ["Sn", "4b", 0.5, 0.5, 0.5]], "relaxed_in": "r²SCAN", "starting_structure": "a calculated one from the Materials Cloud three-dimensional crystals database, as copied in the data set Massive Atomic Diversity", "before_relaxation": {"space_group": "Fm-3m", "cell": {"a": 6.542}, "sites": [["Pd", "8c", 0.25, 0.25, 0.25], ["Zr", "4a", 0, 0, 0], ["Sn", "4b", 0.5, 0.5, 0.5]]}}, "notes_on_the_results": {"notes": ["Relaxed Pd₂ZrSn: space group Fm-3m, 4 atoms in the primitive cell, 17.93 Å³ per atom, 9.79 g/cm³", "Neighbours: Pd has 4 Sn at 2.86 Å, 4 Zr at 2.86 Å and 6 Pd at 3.30 Å. Zr has 8 Pd at 2.86 Å and 6 Sn at 3.30 Å. Sn has 8 Pd at 2.86 Å and 6 Zr at 3.30 Å.", "Formation energy: −0.750 eV per atom, from fcc Pd (space group Fm-3m, ferromagnetic in r²SCAN, unlike the real metal; the moments lower it by about 10 meV per atom), ω-Zr (space group P6/mmm, lower in r²SCAN than its usual form) and grey Sn (space group Fd-3m).", "Cohesive energy: 5.02 eV per atom, from free atoms. The elements' own are Pd 4.09, Zr 5.68, Sn 3.22. These all leave out spin–orbit coupling, which usually lowers a free atom's energy more than a bound one's, and so would probably lower the crystal's cohesive energy by up to about 0.10 eV per atom.", "Magnetism: no moments. No lower state came from starting with parallel spins.", "Band gap (r²SCAN): none, so it is a metal. The density of states at the Fermi level, averaged over about 0.1 eV, is 0.41 per eV per atom."]}, "run_times": {"this_calculation": ["VASP, r²SCAN single point, 3 runs (4 atoms, light settings): from 34 s (7×7×7 k-mesh) to 78 s (7×7×7 k-mesh, spin-polarised) on 4 vCPUs (AMD EPYC), summing to 2.6 min.", "The learned potential PET-OMat, finite-difference Hessian to precondition DFT's relaxation, 2 runs (4 atoms): 11 s each on 4 vCPUs (AMD EPYC).", "VASP, r²SCAN relaxation (4 atoms, 7×7×7 k-mesh, 2 steps): 89 s on 4 vCPUs (AMD EPYC).", "VASP, r²SCAN relaxation (4 atoms, 12×12×12 k-mesh, 2 steps): 2.1 min on 16 vCPUs (AMD EPYC).", "VASP, r²SCAN single point with band energies (4 atoms, 9×9×9 k-mesh, bands at 68 k-points): 3.0 min on 4 vCPUs (AMD EPYC).", "Together these used 64 vCPU-minutes."]}}